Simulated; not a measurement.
{"formula": "CaPtTeO6", "space_group": "P312", "property": "elastic stiffness", "method": {"name": "r²SCAN, from the stresses under strains of about 1% with the atoms relaxed, at 0 K", "program": "dft", "known_error": "In our tests of r²SCAN on semiconductors and insulators without moments, the bulk modulus was typically 6% from the measured one (167 crystals), and the shear modulus 4%, mostly too high (57)."}, "notes": ["The constants are the independent ones, in Voigt's notation, with x along a and y in the plane of a and b.", "The first three moduli are a polycrystal's, as Hill's means of Reuss's and Voigt's bounds, and they give the sound speeds and the Debye temperature. The hydrostatic bulk modulus is a single crystal's, in the limit of zero pressure. The minimum conductivity is Cahill's estimate of what vibrations alone would carry in the same solid fully disordered, at high temperature, and isn't the crystal's.", "An elastically stable crystal can still have unstable vibrations.", "The values leave out spin–orbit coupling.", "The remaining notes are on the crystal's structure and ground state.", "In our tests on compounds of Rh, Ir, Pd, Pt or Au with oxygen or a halogen, the gap in r²SCAN was typically 30 to 50% narrower than HSE06's, which may itself be too wide."], "structure": {"cell": {"a": 5.204, "c": 5.017}, "sites": [["Ca", "1a", 0, 0, 0], ["Pt", "1d", "1/3", "2/3", 0.5], ["Te", "1f", "2/3", "1/3", 0.5], ["O", "6l", 0.3677, 0.0099, 0.7133]], "relaxed_in": "r²SCAN", "starting_structure": "a calculated one, made by putting other elements into a structure from the Materials Project or the Crystallography Open Database and relaxing it with the learned potential PET-OMat"}, "values": {"bulk_modulus_GPa": 115, "shear_modulus_GPa": 55.9, "young_modulus_GPa": 144, "poisson_ratio": 0.29, "elastically_stable": true, "elastic_constants_GPa": {"C11": 259, "C12": 125, "C13": 67.2, "C33": 115, "C44": 49.9, "C15": -8.1}, "density_g_per_cm3": 6.47, "hydrostatic_bulk_modulus_GPa": 102, "bulk_modulus_bounds_GPa": [102, 128], "shear_modulus_bounds_GPa": [53.6, 58.1], "universal_anisotropy_index": 0.68, "bulk_over_shear_modulus": 2.06, "young_moduli_along_x_y_z_GPa": [183, 183, 91.9], "linear_compressibilities_along_x_y_z_per_TPa": [1.37, 1.37, 7.07], "longitudinal_sound_speed_km_per_s": 5.41, "transverse_sound_speed_km_per_s": 2.94, "mean_sound_speed_km_per_s": 3.28, "debye_temperature_K": 414, "minimum_lattice_thermal_conductivity_W_per_m_K": 1.1}, "ground_state": {"method": "r²SCAN", "program": "dft", "energy_above_hull_meV_per_atom": 0, "magnetic_order": "none"}, "run_times": {"this_property": ["r²SCAN relaxation in a fixed cell for the elastic constants, 4 runs (9 atoms, 6×6×6 k-mesh, 5 steps): 10 to 22 s each on 16 vCPUs (AMD EPYC), summing to 64 s.", "r²SCAN relaxation in a fixed cell for the elastic constants (9 atoms, 6×6×6 k-mesh, 1 step): 12 s on 4 vCPUs (AMD EPYC).", "Together these used 18 vCPU-minutes."]}}